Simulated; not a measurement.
{"formula": "HfTeSe", "space_group": "P3m1", "property": "orbital make-up of the electronic states", "method": {"name": "r²SCAN+rVV10, with Löwdin's projections of the states", "program": "our DFT code", "known_error": "In our tests on 61 crystals, our DFT code and VASP agreed within 0.05 eV on a centre and 1 point on a share nine times in ten, but another choice of orbitals often changes a share by 10 to 60% of itself, and typically moves a centre by 0.1 eV, or by 0.3 for an early metal's d and 0.7 for a metal's p."}, "notes": ["Our DFT code projects the states on free atoms' orbitals, made orthogonal by Löwdin's method, and our own script averages over energy, so counts and shares are approximate.", "A shell's centre is the mean energy of the middle 80% of its filled states, over all its element's atoms, and its marks are the means around their 10% and 90% points. Its count includes its share of the bonds, so a formally empty shell has one too.", "Energies are from the Fermi level, and states are counted down to −17 eV. A shell may have gaps between its marks, so its centre is a mean and needn't be a level. Weight in a distant band can pull a mark far out, and the centre too.", "Densities of states are of both spins, and are converged to about 5%, except beside narrow peaks and in dips. Those at the Fermi level are averaged over about 0.1 eV, so beside a steep edge they take in its tail.", "The rest of the states lies in shells that aren't named, such as most elements' outer s, or in no orbital, as between the atoms. Most metals' empty p shells aren't projected on, so their neighbours' counts and shares take in part of that weight.", "These states are calculated without spin–orbit coupling, which would split Hf 5d, Se 4p and Te 5p."], "caution": "The crystal's structure or ground state is in some doubt; see the notes after the results.", "values": {"filled_shells": {"Hf 5d": {"electrons_per_atom": 2.7, "centre_eV": null, "lower_mark_eV": null, "upper_mark_eV": -1.6}, "Te 5s": {"electrons_per_atom": 1.8, "centre_eV": -11.26, "lower_mark_eV": -11.8, "upper_mark_eV": -7.8}, "Te 5p": {"electrons_per_atom": 4.3, "centre_eV": -2.75, "lower_mark_eV": -4.8, "upper_mark_eV": -1.3}, "Se 4p": {"electrons_per_atom": 4.5, "centre_eV": -3.64, "lower_mark_eV": -5.1, "upper_mark_eV": -1.8}}, "states_at_the_fermi_level_per_eV_per_atom": 0.032, "mean_states_per_eV_per_atom_in_ranges_from_the_fermi_level": {"−1.5 to 0 eV": 0.25, "−0.3 to 0 eV": 0.037, "0 to 0.3 eV": 0.17, "0 to 1.5 eV": 0.46}, "shares_at_the_fermi_level_percent": {"Hf 5d": 64, "Se 4p": 15, "Te 5p": 15, "Te 5s": 1, "the rest": 5}, "states_at_the_fermi_level_per_eV_per_atom_of_its_element": {"Hf 5d": 0.062, "Te 5s": 0.001, "Te 5p": 0.014, "Se 4p": 0.015}}, "structure": {"cell": {"a": 3.865, "c": 6.508}, "sites": [["Hf", "1a", 0, 0, 0], ["Te", "1b", "1/3", "2/3", 0.2807], ["Se", "1c", "2/3", "1/3", 0.775]], "relaxed_in": "r²SCAN+rVV10", "starting_structure": "a calculated one from the Materials Project"}, "ground_state": {"method": "r²SCAN+rVV10", "program": "our DFT code", "energy_above_hull_meV_per_atom": 8, "magnetic_order": "none"}, "notes_on_the_results": {"notes": ["Part of Hf 5d lies far down, among the s bands, which pull its lower mark down to −10.0 eV, and can pull its centre too, which comes out at −3.79 eV, so neither is given as a value.", "Within 1.5 eV of the Fermi level the density of states, per eV and atom and averaged over about 0.1 eV, is highest (0.94) at +1.00 eV. It stays above half of that from +0.63 to +1.23 eV. Within 1.5 eV of the Fermi level it is lowest (0.017) at −0.05 eV.", "The remaining notes are on the crystal's structure and ground state.", "The ground state's bands, in r²SCAN+rVV10, touch or overlap only slightly, and that functional can close a real gap.", "Spin–orbit coupling takes the ground state's density of states at the Fermi level from 0.03 to 0.10 per eV per atom."]}, "run_times": {"this_property": ["Our DFT code, r²SCAN+rVV10 single point with density of states (3 atoms, 726 k-points, 4,000-point k-mesh for the density of states): 31 s on 4 vCPUs (AMD EPYC)."]}}